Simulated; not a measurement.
{"formula": "YVPd6", "space_group": "P4/mmm", "property": "altermagnetism and spin splitting", "method": {"name": "r²SCAN", "program": "dft", "known_error": "Its classing of a given order agreed with a second analysis for all 137 antiferromagnets in our tests, so it is as sure as the calculated order and structure."}, "notes": ["In the calculated order, spins are opposed in all of the V–V pairs at 3.99 Å and in none at 5.64 Å. The real crystal's pattern can be another.", "The remaining notes are on the crystal's structure and ground state.", "r²SCAN can give a metal moments that are too large, or that the real one lacks, and can choose the wrong order."], "structure": {"cell": {"a": 3.988, "c": 7.972}, "sites": [["Y", "1a", 0, 0, 0], ["V", "1b", 0, 0, 0.5], ["Pd", "1c", 0.5, 0.5, 0], ["Pd", "1d", 0.5, 0.5, 0.5], ["Pd", "4i", 0, 0.5, 0.2676]], "relaxed_in": "r²SCAN", "starting_structure": "a calculated one from the Alexandria database"}, "values": {"is_altermagnet": false, "largest_spin_moment_within_a_sphere_μB": 1.69}, "ground_state": {"method": "r²SCAN", "program": "dft", "energy_above_hull_meV_per_atom": 13, "magnetic_order": "antiferromagnetic"}, "notes_on_the_results": {"notes": ["It isn't an altermagnet, since a translation takes one spin's atoms to the other's, which makes the two spins' bands the same at every k-point. None of the orders that were searched is one."]}}